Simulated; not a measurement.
{"material": "amorphous SiO₂/largely crystalline HfO₂ with an oxide layer of 50% Be and 50% Y", "family": "dipole layers between amorphous silica and largely crystalline hafnia", "design": {"dopant": "Be", "codopant": "Y", "share": 50}, "added_cations_1e14_per_cm2": {"Be": 3.63, "Y": 3.63}, "method": "Learned potentials made this structure. NEP89 quenched the two films, and PET-MAD relaxed them, and then, with every mass set to 25 u, melted the middle of the stack at 5000 K, held it at 3200 K for 4.5 ps, cooled it to 1400 K in 9 ps and then to 100 K, and relaxed it. r²SCAN at 500 eV (PAW, Γ point, dipole correction) then relaxed it for up to 12 steps, towards 0.12 eV/Å. Atoms tagged 0 stayed where the potentials put them, and those tagged 2 moved as one body. The undoped stacks' and crystalline oxides' values were calculated beforehand in the DFT code, with the same PAW files. A threshold shift is the vacuum step of a blank, which is the same stack with a layer of HfO₂, less this stack's.", "check_against_measurements": "This method missed its check: for six elements, differences between mean shifts were 0.32 V off, where 0.25 was allowed and predicting no change gives 0.44. That supports a large change's direction, and not its size. The other quantities are unchecked. No measured shift was compared for Be. Measured with Y alone, in other stacks: −0.14 V for 0.1 nm of its oxide, and −0.22 V for 0.7 nm (Zheng et al., IEEE Transactions on Electron Devices, 2022).", "limits": "There is no silicon channel, gate metal or fixed charge, and the layer was put at the interface by hand. The potentials have no explicit long-range electrostatics. PET-MAD's energies favour large dipoles more than r²SCAN's do, so it probably exaggerates differences between layers. The slab's free faces can set its gap. The melt's height is fixed by an assumed volume for each oxide, which the added thickness mostly repeats.", "note": "This is one small glass. Its step scatters from glass to glass by 0.6 to 1.2 V, depending on the layer, so only the mean of many is a prediction. A state's shares are as the DFT code divides it among the atoms, and another division would give other shares.", "zero_of_the_shifts": "The blank only adds HfO₂ to HfO₂, which should shift nothing, yet its vacuum step lies 0.26 ± 0.05 V from that of the stack with no layer, for an unknown cause. So the zero of these shifts is unsure by about that much, and those from the blank were mostly more negative than the measured ones. This layer's mean shift is negative from the blank and positive from the stack with no layer, so the calculation doesn't show which way it moves a threshold.", "threshold_shift_of_all_cells_V": {"mean": -0.148, "standard_error": 0.07, "cells": 128, "mean_from_the_stack_with_no_layer": 0.117}, "r2SCAN": {"vacuum_step_hafnia_less_silica_eV": -1.021, "slab_gap_eV": 4.189, "highest_filled_state_shares": {"O": 0.89, "Si": 0.01, "Hf": 0.0, "Y": 0.06, "Be": 0.04}, "lowest_empty_state_shares": {"O": 0.39, "Si": 0.0, "Hf": 0.6, "Y": 0.0, "Be": 0.0}, "threshold_shift_V": -0.668, "largest_force_left_eV_per_angstrom": 0.683, "dopants": {"Be": {"effective_coordination_number": 2.78, "oxygen_bond_angstrom": 1.553, "share_of_its_oxygens_on_Si": 0.58, "share_of_its_oxygens_on_Hf": 0.33}, "Y": {"effective_coordination_number": 6.14, "oxygen_bond_angstrom": 2.316, "share_of_its_oxygens_on_Si": 0.43, "share_of_its_oxygens_on_Hf": 0.74}}, "Si_O_Si_bridges": 41, "oxygens_on_one_Si": 14, "O_O_bonds": 0}, "structure_from_the_learned_potentials": {"cell_angstrom": [10.5, 10.5, 28.0], "elements": "O O O O O O O O O Si O O Si Si O Si Si Si O O O O O O O Si O O O O O Si O O O O O O O O O O Si Si Si O Si O O O Si O O O Si Si O O Si Si Si O Si O Si Si O O Si O Si Si O Hf O O O O O O O Hf Hf O O O Hf Hf O Hf O O O Hf Hf O Hf O O O Hf O O O O O O Hf O O O O Hf O O Hf O Hf Hf O O O O Hf O Hf O O O O O Hf O Hf Hf O Hf Hf O Hf O Hf O O Y O O O O O Be Be O O O O Be Y Y O Be Y", "tags": "100100010010101110101101110110001101111000110010000000101110111110110000222121121221112121122211111112121211212221111122122112111222221221222122111111111111111111", "positions_angstrom": [[3.134, 1.518, 10.56], [7.977, 2.748, 6.779], [0.426, 9.484, 7.361], [3.571, 9.631, 9.725], [2.584, 2.646, 5.651], [4.185, 0.449, 6.112], [9.515, 9.741, 5.174], [1.391, 5.562, 9.667], [2.039, 4.202, 7.678], [7.746, 1.691, 7.974], [0.849, 8.499, 14.54], [6.371, 1.012, 7.518], [2.577, 0.45, 9.428], [0.568, 9.525, 5.735], [4.37, 0.073, 12.572], [5.394, 5.726, 9.544], [9.958, 5.625, 13.465], [9.56, 9.828, 8.149], [6.182, 9.972, 10.305], [1.297, 8.131, 5.237], [9.017, 6.075, 9.921], [3.41, 8.562, 13.883], [8.597, 4.931, 5.537], [10.386, 9.447, 12.269], [7.582, 1.888, 9.607], [9.961, 8.652, 13.665], [0.085, 3.268, 6.149], [6.21, 8.814, 13.582], [5.483, 7.413, 9.735], [8.351, 9.051, 7.393], [9.152, 0.88, 7.979], [5.559, 10.349, 6.77], [2.004, 0.334, 14.182], [0.174, 5.627, 11.994], [2.138, 6.81, 7.413], [1.192, 10.37, 10.048], [0.588, 7.736, 10.487], [5.593, 1.904, 11.255], [8.961, 9.653, 14.423], [9.245, 4.48, 8.121], [2.243, 1.184, 7.804], [7.773, 6.522, 7.488], [0.107, 6.18, 10.469], [4.737, 9.531, 13.775], [9.147, 3.828, 6.613], [1.614, 5.299, 5.355], [4.135, 1.533, 11.875], [8.038, 7.598, 5.152], [1.598, 0.23, 5.402], [6.657, 4.666, 8.748], [1.607, 3.85, 6.159], [4.051, 5.562, 8.671], [10.165, 6.702, 6.517], [6.602, 9.758, 5.631], [6.75, 0.91, 10.78], [1.216, 6.734, 6.078], [9.215, 7.183, 13.464], [9.064, 4.271, 13.594], [5.093, 9.009, 9.536], [2.69, 1.112, 6.234], [3.92, 3.294, 14.528], [3.116, 8.52, 16.821], [0.183, 9.267, 10.68], [5.1, 10.291, 15.191], [1.75, 1.368, 15.35], [8.066, 5.465, 8.669], [5.342, 5.173, 11.036], [9.392, 9.486, 9.717], [8.619, 6.443, 6.116], [5.19, 9.317, 8.002], [2.451, 5.576, 8.426], [8.099, 9.102, 5.782], [5.406, 3.975, 21.031], [3.937, 7.476, 22.418], [2.641, 2.229, 22.793], [6.814, 9.203, 19.018], [5.083, 9.225, 22.844], [6.508, 3.86, 17.273], [9.113, 2.297, 18.92], [7.936, 3.977, 20.841], [5.084, 7.135, 15.76], [6.523, 5.725, 21.322], [1.272, 2.228, 21.318], [1.354, 2.173, 19.13], [3.821, 2.652, 12.996], [1.058, 4.078, 17.273], [1.273, 9.227, 21.316], [10.093, 5.687, 16.72], [10.334, 2.225, 22.845], [2.753, 0.64, 18.702], [4.734, 7.618, 18.581], [2.642, 9.23, 22.791], [2.64, 5.731, 22.792], [3.936, 0.475, 22.421], [7.928, 4.014, 18.669], [3.771, 2.518, 18.42], [2.449, 4.08, 18.69], [1.674, 0.731, 16.9], [5.295, 2.869, 15.311], [3.844, 5.424, 18.166], [7.251, 10.474, 15.135], [2.686, 7.477, 20.834], [1.771, 9.26, 19.048], [5.081, 5.725, 22.844], [1.371, 6.836, 17.033], [7.891, 5.728, 22.797], [6.596, 2.133, 19.183], [5.477, 2.148, 17.424], [0.156, 3.978, 21.032], [7.056, 8.675, 16.301], [0.157, 7.478, 21.031], [10.335, 9.227, 22.844], [9.187, 7.477, 22.424], [10.055, 2.399, 11.262], [9.424, 7.604, 17.051], [6.812, 7.153, 14.848], [6.584, 5.794, 19.155], [2.692, 7.34, 18.581], [3.935, 3.975, 22.422], [7.937, 0.477, 20.839], [7.761, 1.768, 14.46], [7.893, 2.229, 22.799], [7.938, 7.476, 20.839], [10.426, 2.31, 17.384], [1.532, 5.784, 19.323], [6.524, 2.227, 21.324], [4.508, 0.183, 17.93], [9.122, 5.666, 18.631], [6.371, 5.495, 13.679], [2.686, 0.477, 20.835], [5.408, 0.477, 21.032], [9.189, 0.476, 22.422], [0.158, 0.477, 21.028], [1.272, 5.729, 21.318], [5.128, 8.901, 17.112], [5.083, 2.226, 22.848], [6.524, 9.227, 21.321], [8.148, 0.4, 18.695], [5.41, 7.476, 21.03], [9.186, 3.976, 22.425], [7.892, 9.229, 22.796], [8.23, 7.63, 18.7], [2.684, 3.977, 20.837], [10.334, 5.727, 22.846], [0.359, 9.152, 17.178], [6.945, 0.766, 16.978], [0.446, 5.692, 14.755], [9.073, 3.735, 16.792], [8.048, 0.871, 11.714], [9.383, 9.217, 19.031], [5.187, 6.114, 18.557], [5.693, 5.272, 12.426], [3.592, 4.852, 14.474], [9.545, 0.453, 17.164], [2.86, 2.503, 15.473], [8.098, 5.926, 15.748], [8.908, 1.755, 10.685], [9.588, 2.058, 13.264], [2.818, 6.733, 15.269], [0.288, 2.052, 15.218], [2.084, 9.348, 14.12], [7.352, 3.902, 15.15]]}, "structure_after_r2SCAN": {"cell_angstrom": [10.5, 10.5, 28.0], "elements": "O O O O O O O O O Si O O Si Si O Si Si Si O O O O O O O Si O O O O O Si O O O O O O O O O O Si Si Si O Si O O O Si O O O Si Si O O Si Si Si O Si O Si Si O O Si O Si Si O Hf O O O O O O O Hf Hf O O O Hf Hf O Hf O O O Hf Hf O Hf O O O Hf O O O O O O Hf O O O O Hf O O Hf O Hf Hf O O O O Hf O Hf O O O O O Hf O Hf Hf O Hf Hf O Hf O Hf O O Y O O O O O Be Be O O O O Be Y Y O Be Y", "tags": "100100010010101110101101110110001101111000110010000000101110111110110000222121121221112121122211111112121211212221111122122112111222221221222122111111111111111111", "positions_angstrom": [[3.103, 1.617, 10.325], [7.977, 2.748, 6.779], [0.426, 9.484, 7.361], [3.504, 9.638, 9.678], [2.584, 2.646, 5.651], [4.185, 0.449, 6.112], [9.515, 9.741, 5.174], [1.38, 5.621, 9.646], [2.039, 4.202, 7.678], [7.746, 1.691, 7.974], [0.709, 8.72, 14.352], [6.371, 1.012, 7.518], [2.53, 0.456, 9.344], [0.568, 9.525, 5.735], [4.192, 0.306, 12.433], [5.327, 5.744, 9.645], [9.735, 5.868, 13.268], [9.56, 9.828, 8.149], [6.08, 10.043, 10.31], [1.297, 8.131, 5.237], [9.025, 6.148, 9.864], [3.215, 8.861, 13.71], [8.597, 4.931, 5.537], [10.267, 9.689, 12.168], [7.528, 1.899, 9.573], [9.805, 8.864, 13.499], [0.085, 3.268, 6.149], [5.997, 8.994, 13.373], [5.426, 7.447, 9.773], [8.351, 9.051, 7.393], [9.152, 0.88, 7.979], [5.559, 10.349, 6.77], [1.739, 0.649, 14.068], [0.126, 5.654, 11.926], [2.138, 6.81, 7.413], [1.139, 10.421, 9.98], [0.589, 7.804, 10.542], [5.541, 2.038, 11.179], [8.858, 9.79, 14.422], [9.245, 4.48, 8.121], [2.243, 1.184, 7.804], [7.773, 6.522, 7.488], [0.097, 6.248, 10.427], [4.582, 9.778, 13.62], [9.147, 3.828, 6.613], [1.614, 5.299, 5.355], [4.019, 1.714, 11.66], [8.038, 7.598, 5.152], [1.598, 0.23, 5.402], [6.657, 4.666, 8.748], [1.607, 3.85, 6.159], [4.051, 5.562, 8.671], [10.165, 6.702, 6.517], [6.602, 9.758, 5.631], [6.659, 0.983, 10.748], [1.216, 6.734, 6.078], [9.115, 7.433, 13.128], [8.694, 4.621, 13.311], [5.037, 9.028, 9.537], [2.69, 1.112, 6.234], [3.575, 3.605, 14.09], [2.676, 8.977, 16.504], [0.15, 9.333, 10.646], [4.959, 10.516, 15.027], [1.349, 1.821, 15.053], [8.066, 5.465, 8.669], [5.07, 5.26, 11.138], [9.348, 9.47, 9.696], [8.619, 6.443, 6.116], [5.19, 9.317, 8.002], [2.451, 5.576, 8.426], [8.099, 9.102, 5.782], [4.779, 4.435, 20.688], [3.31, 7.936, 22.076], [2.014, 2.689, 22.451], [6.159, 9.696, 18.762], [4.456, 9.685, 22.501], [6.002, 4.278, 16.888], [8.576, 2.657, 18.583], [7.309, 4.437, 20.498], [4.706, 7.469, 15.639], [5.896, 6.185, 20.979], [0.645, 2.688, 20.976], [0.789, 2.608, 18.808], [3.506, 2.861, 12.644], [0.535, 4.429, 16.974], [0.647, 9.687, 20.974], [9.67, 6.067, 16.489], [9.708, 2.685, 22.502], [2.208, 1.089, 18.407], [4.169, 8.014, 18.298], [2.015, 9.69, 22.448], [2.013, 6.191, 22.45], [3.31, 0.935, 22.078], [7.362, 4.448, 18.339], [3.217, 2.965, 18.055], [1.924, 4.535, 18.367], [1.177, 1.228, 16.603], [4.868, 3.172, 14.957], [3.271, 5.853, 17.638], [7.27, 10.858, 15.163], [2.06, 7.937, 20.491], [1.19, 9.72, 18.66], [4.454, 6.185, 22.501], [0.954, 7.256, 16.694], [7.264, 6.188, 22.455], [6.008, 2.647, 18.862], [4.942, 2.575, 17.103], [-0.471, 4.438, 20.689], [6.737, 8.881, 16.363], [-0.47, 7.938, 20.688], [9.708, 9.687, 22.501], [8.56, 7.937, 22.081], [9.959, 2.46, 11.022], [9.078, 7.99, 16.811], [6.427, 7.46, 14.693], [5.976, 6.183, 18.78], [2.155, 7.826, 18.266], [3.308, 4.435, 22.079], [7.31, 0.937, 20.497], [7.445, 2.051, 14.229], [7.266, 2.689, 22.456], [7.311, 7.936, 20.497], [9.902, 2.691, 17.056], [0.977, 6.232, 18.967], [5.897, 2.687, 20.981], [3.959, 0.639, 17.643], [8.529, 6.098, 18.314], [5.974, 5.858, 13.586], [2.059, 0.937, 20.492], [4.782, 0.937, 20.689], [8.562, 0.936, 22.08], [-0.469, 0.937, 20.685], [0.645, 6.189, 20.975], [4.732, 9.377, 16.93], [4.456, 2.686, 22.506], [5.898, 9.687, 20.978], [7.586, 0.825, 18.441], [4.784, 7.936, 20.688], [8.56, 4.436, 22.083], [7.265, 9.689, 22.454], [7.648, 8.084, 18.275], [2.057, 4.437, 20.494], [9.707, 6.187, 22.504], [-0.074, 9.539, 16.663], [6.379, 1.149, 16.798], [0.148, 5.914, 14.594], [8.58, 4.108, 16.511], [7.969, 0.927, 11.668], [8.768, 9.692, 18.655], [4.626, 6.529, 18.084], [4.791, 5.538, 12.628], [3.479, 5.199, 13.743], [8.864, 0.824, 16.626], [2.354, 3.081, 15.041], [7.835, 6.28, 15.44], [8.867, 1.666, 10.545], [9.264, 2.514, 12.972], [2.51, 7.072, 15.1], [-0.136, 2.421, 14.876], [1.912, 9.665, 13.992], [6.964, 4.254, 14.831]]}, "run_times": ["melt and quench of 2 cells with the learned potential PET-MAD, 64 runs (162 atoms): 2,547 to 5,842 s each on 4 vCPUs (AMD EPYC, Intel Xeon).", "r²SCAN relaxation, 128 runs (162 atoms): 96 to 943 s each on 16 vCPUs (AMD EPYC, Intel Xeon).", "HSE06 single point, 4 runs (162 atoms): 410 to 901 s each on 16 vCPUs (AMD EPYC, Intel Xeon)."]}